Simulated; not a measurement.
{"formula": "LiCaGaF6", "space_group": "P-31c", "property": "band gap", "method": {"name": "HSE06, without phonons or spin–orbit coupling, but for the values that name the coupling", "program": "dft"}, "notes": ["HSE06's band edges were sought on its k-mesh, at points where the ground state's bands lie at or near their edges, and where its own levels pointed to a narrower gap. So a place that symmetry doesn't fix is usually taken from those bands, and is only rough.", "Coordinates of k are in the reciprocal axes of the conventional cell."], "structure": {"cell": {"a": 5.065, "c": 9.771}, "sites": [["Li", "2c", "1/3", "2/3", 0.25], ["Ca", "2b", 0, 0, 0], ["Ga", "2d", "2/3", "1/3", 0.25], ["F", "12i", 0.017, 0.3665, 0.6407]], "relaxed_in": "r²SCAN", "starting_structure": "a calculated one from the Materials Project"}, "values": {"band_gap_eV": 9.16, "gap_type": "indirect", "valence_top_at": "near k = (0.25, 0.17, 0.07)", "conduction_bottom_at": "Γ", "least_direct_gap_eV": 9.21, "least_direct_gap_at": "Γ", "band_gap_with_spin_orbit_eV": 9.16}, "ground_state": {"method": "r²SCAN", "program": "dft", "energy_above_hull_meV_per_atom": 0, "band_gap_eV": 7.68, "magnetic_order": "none"}, "notes_on_the_results": {"notes": ["Spin–orbit coupling doesn't change the gap in r²SCAN on this structure, and so is taken not to change HSE06's."], "on_the_method": {"known_error": "In our tests on 19 halides to which it gave over 6 eV, HSE06 was 2 eV narrower than the measured gap on average."}}, "run_times": {"this_property": ["HSE06 single point with band energies (18 atoms, 32 k-points, bands at 1 k-point): 21 s on 16 vCPUs (AMD EPYC).", "r²SCAN+SOC single point with band energies (18 atoms, 48 k-points, with a search for the band edges over many further k-points): 11 s on 16 vCPUs (AMD EPYC).", "Together these used 8.5 vCPU-minutes.", "Of these, the runs added for a study of the band edges with spin–orbit coupling (methods run: r²SCAN+SOC) used 2.9 vCPU-minutes.", "A calculation may also rest on runs that weren't added for it."]}}